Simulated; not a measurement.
{"kind": "a ferroelectric domain wall in a random alloy", "material": "Zr₀.₈₂₁Ce₀.₁₇₉O₂", "phase": "the polar orthorhombic phase (Pca2₁), with its long axis a, its polar and spacer layers of oxygen stacked along b, and its polar axis c. Its non-polar parent is taken as the cubic fluorite", "condition": "on its own relaxed lattice", "wall": "180° wall on (010), with the tetragonal pattern reversed and the polar layers in register, which is locally Pbca", "domains": "B is A under the operation (a,b,−c) about a cation's site of the cubic fluorite. The tetragonal pattern is the oxygen columns' alternating shift along a.", "route": "As the wall moves, the threefold oxygens pass through the cations' plane, into the next tetrahedron along c. A layer that is half switched shears towards the monoclinic phase, and isn't counted as a form of this wall.", "method": "Plane-wave PAW DFT at 0 K, with no applied field and no zero-point energy, in the DFT code, whose builds are named with the runs below. The main method is r²SCAN+rVV10, on whose forces the structures were relaxed. The periodic cell has 168 sites and two walls, and is 36 Å long. It holds one random arrangement (number 1), with the guests spread evenly over the planes, and its lattice is the single domain's, relaxed in the host's shape. The wall's energy is the mean of four walls, from two cells in which the domains have changed places, so that the alloy's local preference for either domain cancels. One wall was then put at four places, 5.1 Å apart, which climbing elastic bands join. The learned potential PET-MAD proposed starts and steps. It relaxed 6 shaken copies of each single domain, 11 of each place of the wall and several starting paths for each band, and DFT tried the lowest. A copy of a single domain in which a row had reversed wasn't counted, though in a rich alloy one can be lower. The values in r²SCAN, PBEsol, LDA and HSE06 are single points on the main method's structures, stretched as each one's lattice of the pure host is, which tend to agree better than separate relaxations would. In a rich alloy the pure host's stretch leaves the other methods under stress. The DFT code's energies are on a shifted 2×2×1 k-mesh, at a cutoff of 540 eV (510 in HSE06). Its search for lower electronic states was on for each of those points, which were closed shells, without spin.", "numerical_checks": "One arrangement in a small cell is only a sample. Along one series of AlScN the wall's energy strayed from a smooth trend by up to about 20%. Barriers hold only for the cell that is named, since in AlN eight lone defects' effects on one changed by 100% of their mean size, on average, in a cell of twice the area.", "series": ["The 180° wall on (010), with the tetragonal pattern reversed and the polar layers in register, which is locally Pbca, moving so that the threefold oxygens pass through the cations' plane, into the next tetrahedron along c, in ZrO₂ alloyed with Ce, in arrangement 1, changing the share of its Zr that is replaced", "The 180° wall on (010), with the tetragonal pattern reversed and the polar layers in register, which is locally Pbca, moving so that the threefold oxygens pass through the cations' plane, into the next tetrahedron along c, in ZrO₂ with about 19% of its Zr replaced, in arrangement 1, changing the guests"], "lab_check": "No measured wall energy, barrier or binding energy was found for HfO₂ or ZrO₂, so these values are unchecked. Of the first twelve 180° walls calculated in Hf₀.₅Zr₀.₅O₂, the main method's lowest is the one that is locally Pbca, which is the one that has been imaged (PMC8814215). That is a weak test, since earlier calculations agree. A preprint's line scans find more La at two of HfO₂'s walls than in the domains (arXiv:2603.15041), and our mark, set beforehand, was that La paired with a vacancy binds by over 0.05 eV at more than half of the walls. It does so at four of the six that were calculated, one of them by only 0.07 eV, and the other two give no binding, since the vacancy hops. That too is weak, as it tests only a sign, and our rule for telling a hop was settled after those runs.", "wall_energy_mJ_per_m2": {"r²SCAN+rVV10": -17, "r²SCAN": -4, "PBEsol": -10, "LDA": -18, "HSE06": 9}, "mean_barrier_of_the_three_steps_in_both_directions_mJ_per_m2": {"r²SCAN+rVV10": 272, "r²SCAN": 278, "PBEsol": 271, "LDA": 296, "HSE06": 302}, "agreement": "The methods disagree on the sign of the wall's energy, and span 150% of the largest value. The methods agree on the sign of the mean barrier to one step of the wall, and span 10% of the largest value.", "frame": "The wall lies in the xy plane, with the domain A above it and B below, and a step moves it upwards, so that B grows. From the non-polar parent, A's cations are shifted against its anions towards +x, and B's towards −x, and at a 90° wall both towards +z as well. A row is a line of atoms along x.", "steps": [{"band": 1, "cations_beside_the_oxygens_that_move": {"Zr": 7, "Ce": 1}, "barrier_upwards_and_downwards_eV": {"r²SCAN+rVV10": [0.846, 0.932], "r²SCAN": [0.88, 0.949], "PBEsol": [0.853, 0.926], "LDA": [0.924, 1.005], "HSE06": [0.966, 1.023]}}, {"band": 2, "cations_beside_the_oxygens_that_move": {"Zr": 6, "Ce": 2}, "barrier_upwards_and_downwards_eV": {"r²SCAN+rVV10": [0.99, 0.925], "r²SCAN": [1.032, 0.977], "PBEsol": [0.99, 0.933], "LDA": [1.053, 0.988], "HSE06": [1.113, 1.062]}}, {"band": 3, "cations_beside_the_oxygens_that_move": {"Zr": 7, "Ce": 1}, "barrier_upwards_and_downwards_eV": {"r²SCAN+rVV10": [0.954, 0.953], "r²SCAN": [0.956, 0.959], "PBEsol": [0.923, 0.916], "LDA": [1.007, 0.993], "HSE06": [1.013, 1.029]}}], "in_r²SCAN+rVV10": {"lattice_Å": {"a": 5.316, "b": 5.136, "c": 5.169}, "shift_between_the_domains_as_a_share_of_the_pure_host's": 1.148, "wall's_area_in_the_cell_Å2": 55.0, "pure_host's_wall_energy_mJ_per_m2": -23, "bonds_and_charges": {"about": "An ion's neighbours are the counter-ions within 1.27 times the mean of its three shortest bonds.", "in_a_single_domain": {"O": {"least_and_most_Bader_charge": [-1.37, -1.22]}, "Zr": {"ions_by_number_of_neighbours": {"7": 46}, "shortest_mean_longest_bond_Å": [2.004, 2.169, 2.384], "least_and_most_Bader_charge": [2.68, 2.7]}, "Ce": {"ions_by_number_of_neighbours": {"7": 8, "8": 2}, "shortest_mean_longest_bond_Å": [2.098, 2.302, 2.77], "least_and_most_Bader_charge": [2.41, 2.42]}}, "within_2.9_Å_of_the_walls": {"O": {"least_and_most_Bader_charge": [-1.37, -1.24]}, "Zr": {"ions_by_number_of_neighbours": {"7": 16}, "shortest_mean_longest_bond_Å": [2.006, 2.165, 2.318], "least_and_most_Bader_charge": [2.68, 2.69]}}}, "about_the_shift_between_the_domains": "It's the oxygens' travel on this route, which grows as the polar distortion weakens."}, "gap_on_the_k-mesh,_which_misses_Γ,_in_a_single_domain_and_with_the_walls_eV": {"r²SCAN+rVV10": [2.23, 2.17], "HSE06": [3.81, 3.75]}, "structure_in_r²SCAN+rVV10": {"about": "The atoms within 2.9 Å of the plane where the domains were joined, in Å.", "cell": [[5.169, 5.316, 0.0], [-5.169, 5.316, 0.0], [0.004, 0.0, 35.877]], "atoms": ["O -0.612 1.939 -2.186", "O -3.230 6.020 -2.038", "O -0.442 4.527 -2.877", "O -0.677 7.163 -2.267", "O -3.176 0.674 -2.164", "O -5.702 4.604 -2.889", "O -3.206 3.295 -2.852", "Zr 0.069 0.190 -1.194", "Zr 2.672 2.496 -1.167", "Zr 0.115 5.491 -1.162", "Zr -2.482 2.450 -1.182", "O 1.377 1.423 0.270", "O -1.188 6.582 0.192", "O 1.358 3.945 -0.239", "O 3.953 4.034 -0.274", "O 1.388 6.688 0.189", "O -1.207 1.264 0.213", "O -3.802 3.919 -0.226", "O -1.226 4.030 -0.223", "Zr 0.023 2.835 1.132", "Zr -2.564 5.129 1.107", "Zr 0.096 8.177 1.132", "Zr 2.680 5.119 1.134", "O -1.980 6.060 2.818", "O 0.952 4.423 2.199", "O 3.484 3.427 2.093", "O 0.759 7.291 2.840", "O -4.406 4.626 2.152", "O -1.790 3.439 2.220"]}, "run_times": ["r²SCAN+rVV10 relaxation of the unit cell, with starts or steps proposed by the learned potential PET-MAD, and its Berry phases (12 atoms): 42 s on 8 vCPUs (AMD EPYC).", "r²SCAN+rVV10 relaxations and elastic bands of a clean wall in the DFT code, with starts or steps proposed by the learned potential PET-MAD and a rough term for long-range fields (84 atoms): 971 s on 16 vCPUs (AMD EPYC).", "r²SCAN+rVV10 single points, with a search for lower electronic states, 2 runs (84 to 168 atoms): 196 to 1,957 s each on 16 vCPUs (AMD EPYC, Intel Xeon).", "r²SCAN+rVV10 relaxations of the alloy's two single domains, in the DFT code, with starts or steps proposed by the learned potential PET-MAD (168 atoms): 370 s on 16 vCPUs (AMD EPYC).", "r²SCAN+rVV10 relaxations of the alloy with the wall at one place, in the DFT code, with starts or steps proposed by the learned potential PET-MAD, 5 runs (168 atoms): 181 to 526 s each on 16 vCPUs (AMD EPYC, Intel Xeon).", "r²SCAN+rVV10 elastic bands of one step of the wall, in the DFT code, with starts or steps proposed by the learned potential PET-MAD, 3 runs (168 atoms): 1,177 to 2,419 s each on 16 vCPUs (AMD EPYC, Intel Xeon).", "r²SCAN relaxation of the unit cell, with starts or steps proposed by the learned potential PET-MAD, and its Berry phases (12 atoms): 49 s on 8 vCPUs (AMD EPYC).", "r²SCAN single points, with a search for lower electronic states (168 atoms): 1,690 s on 16 vCPUs (AMD EPYC).", "PBEsol relaxation of the unit cell, with starts or steps proposed by the learned potential PET-MAD, and its Berry phases (12 atoms): 51 s on 8 vCPUs (AMD EPYC).", "PBEsol single points, with a search for lower electronic states (168 atoms): 941 s on 16 vCPUs (AMD EPYC).", "LDA relaxation of the unit cell, with starts or steps proposed by the learned potential PET-MAD, and its Berry phases (12 atoms): 42 s on 8 vCPUs (AMD EPYC).", "LDA single points, with a search for lower electronic states (168 atoms): 818 s on 16 vCPUs (AMD EPYC).", "HSE06 relaxation of the unit cell, with starts or steps proposed by the learned potential PET-MAD (12 atoms): 51 s on 8 vCPUs (AMD EPYC).", "HSE06 single points, with a search for lower electronic states (168 atoms): 20,637 s on 16 vCPUs (Intel Xeon)."]}